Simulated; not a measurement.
{"formula": "Y3CoIn", "space_group": "P-1", "property": "magnetic moments under pressure", "method": {"name": "r²SCAN, from cells of slightly less and more volume with the shape and atoms relaxed, at 0 K", "program": "dft", "known_error": "In our tests of r²SCAN on three strongly magnetic metals, the net moment's fall with pressure was within 12% of the measured one in two of them, but three times too small in YFe₂, and in 29 crystals whose d ln m/d ln V was 1 or more, another meta-GGA found no magnetic order in half, and typically differed by a factor of two in the rest."}, "notes": ["The remaining notes are on the crystal's structure and ground state.", "r²SCAN puts the magnetic metals Cr, Fe and Co too low in energy beside many of their compounds, so one that has been made can seem unstable, most of all where that element is among its competing phases.", "r²SCAN can give a metal moments that are too large, or that the real one lacks, and can choose the wrong order."], "caution": "The crystal's structure or ground state is in some doubt; see the notes after the results.", "values": {"log_moment_slope_with_log_volume": 1.77, "hydrostatic_bulk_modulus_GPa": 53.5}, "structure": {"cell": {"a": 5.467, "b": 6.409, "c": 8.585, "alpha": 71.66, "beta": 78.92, "gamma": 66.35}, "sites": [["Y", "2i", 0.0232, 0.1709, 0.118], ["Y", "2i", 0.3643, 0.4785, 0.2197], ["Y", "2i", 0.3684, 0.17, 0.6773], ["Co", "2i", 0.4509, 0.8543, 0.9793], ["In", "2i", 0.1115, 0.7412, 0.5276]], "relaxed_in": "r²SCAN", "starting_structure": "a calculated one from the Alexandria database"}, "ground_state": {"method": "r²SCAN", "program": "dft", "energy_above_hull_meV_per_atom": 99, "magnetic_order": "antiferromagnetic"}, "notes_on_the_results": {"notes": ["With 2% less and more volume (steps of 0.02 in ln V), and the shape and atoms relaxed, in the same magnetic order, the pressure changes by +1.11 and −1.04 GPa, which is a bulk modulus of 53.5 GPa. Each 1% of volume changes a by 0.35%, b by 0.33% and c by 0.25%, and the angles too.", "The integral of the spin density's size, which is 0.51 μB per atom, changes by −3.78% when squeezed and by +3.32% when stretched, so d ln m/d ln V is 1.77.", "The remaining notes are on the crystal's structure and ground state.", "Against the structure on which the magnetic orders were first compared, the lowest one's relaxation strains the crystal by up to 1.0% and shifts atoms by up to 0.08 Å."]}, "run_times": {"this_property": ["r²SCAN relaxation in a fixed cell, 9 runs (20 atoms, 192 k-points, spin-polarised): from 89 s (3 steps) to 13 min (5 steps) on 16 vCPUs, summing to 56 min."]}}